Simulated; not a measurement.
{"formula": "PbSnF4", "space_group": "P4/nmm", "property": "spin–orbit splittings at the band edges", "method": {"name": "r²SCAN with spin–orbit coupling", "program": "dft", "known_error": "In our tests on 11 semiconductors with no atom heavier than tellurium, r²SCAN's split-off energies were typically 5% under the measured ones (in Carrier and Wei, arXiv:cond-mat/0403409), while its gaps are usually too narrow, and its spin splittings have had only one test against measurement (Sakano et al., arXiv:1205.3005)."}, "notes": ["The bands, and so the gap, were made self-consistent with spin–orbit coupling, with no atom moved.", "The crystal has an inversion, which with time reversal keeps every level twofold, so no band's spins are split.", "Coordinates of k are in the reciprocal axes of the conventional cell.", "The remaining notes are on the crystal's structure and ground state.", "Without spin–orbit coupling, the gap in r²SCAN+rVV10 of a halide of Tl or Pb is typically about 10% too narrow.", "With spin–orbit coupling a gap in r²SCAN+rVV10 is usually too narrow, so it needn't be nearer the real one than the gap without."], "structure": {"origin_choice": 2, "cell": {"a": 4.263, "c": 10.314}, "sites": [["Pb", "2c", 0.25, 0.25, 0.125], ["Sn", "2c", 0.25, 0.25, 0.6267], ["F", "2a", 0.75, 0.25, 0], ["F", "2c", 0.25, 0.25, 0.829], ["F", "4f", 0.75, 0.25, 0.3078]], "relaxed_in": "r²SCAN+rVV10", "starting_structure": "a calculated one from the Materials Project"}, "values": {"r²SCAN_gap_without_the_coupling_eV": 3.67, "r²SCAN_gap_with_the_coupling_eV": 3.42, "valence_top_at": "near k = (0.25, 0.25, 0.5)", "conduction_bottom_at": "Z", "valence_spin_splitting_meV": 0, "valence_spin_splitting_coefficient_α_eV_Å": 0, "conduction_spin_splitting_meV": 0, "conduction_spin_splitting_coefficient_α_eV_Å": 0}, "measured": ["Measured on PbSnF4 (fluorite, Fm-3m): band gap 3.5 eV (quenched to room temperature)."], "ground_state": {"method": "r²SCAN+rVV10", "program": "dft", "energy_above_hull_meV_per_atom": 0, "magnetic_order": "none"}, "notes_on_the_results": {"notes": ["Without the coupling, neither edge is a threefold level that lies clear of the other bands, so no split-off energy is given."]}, "run_times": {"this_property": ["r²SCAN single point, 2 runs (12 atoms): 9 s (64 k-points) and 10 s (196 k-points) on 4 vCPUs (AMD EPYC).", "r²SCAN single point with band energies, 4 runs (12 atoms, 64 k-points): from 7 s (bands at 6 k-points) to 10 s (bands at 17 k-points) on 4 vCPUs (AMD EPYC), summing to 33 s.", "r²SCAN+SOC single point with band energies (12 atoms, 64 k-points, with a search for the band edges over many further k-points): 10 s on 16 vCPUs (AMD EPYC).", "Together these used 6.1 vCPU-minutes."]}}